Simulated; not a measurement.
{"step": "Ni(CH2CHCH2)* → Ni(CH2CHCH)* + H*", "face": "NiSi(010)", "about": "Part of a network of reactions for the thermal atomic layer deposition of NiSi on itself. The slab was cut from the crystal at rev-vdW-DF2's lattice (a = 5.156, b = 3.364, c = 5.600 Å), and is 6.7 Å thick, with its lowest 40% of atoms held and Ni and Si outermost. In rev-vdW-DF2 its surface energy is 16% above that of the lowest face that was tried, (111), at chemical potentials midway between those of the film's equilibria with its two neighbouring solids. In rev-vdW-DF2's tests of this slab with Cl, CO and an adatom, a finer k-mesh than the energies' moved an energy of adsorption by up to 0.01 eV (0.9%), a wider cell (where the site was the same) by 0.05 eV (3.9%), and more held layers by 0.03 eV (2.3%), where the percentages are of those energies' mean size. Large adsorbates in the wide cell also shift the top atoms sideways, by up to 0.5 Å, which those tests don't cover. ", "method": "Plane-wave PAW DFT in our DFT code. rev-vdW-DF2 made the structures and vibrations, from starts that learned potentials proposed, and r²SCAN+rVV10, optB88-vdW and RPBE are single points on those structures. optB88-vdW is close kin to rev-vdW-DF2, so their agreement shows little, and RPBE has no dispersion, so it binds large fragments too weakly. A star marks what is adsorbed. Each fragment is alone in its cell on a clean face, where a film that grows is crowded and rough. Energies are electronic, with no zero-point energy unless they say so. The slab is Ni40Si40, with its lowest 32 atoms held, in a cell of 1.16 nm² by 22.5 Å, with a dipole correction. Its k-mesh is 2×2 shifted for structures and 3×3 shifted for energies, which are extrapolated from a Gaussian smearing of 0.2 eV. Each energy had a search for lower electronic states. rev-vdW-DF2's also tested for a magnet, and the other methods have spin only where it found one. Wavenumbers are with the slab held still, so by the reduced mass the stretch of a bond to one of its atoms is too low, by up to about half where that atom is much the lighter. Reactants and products are each at their lowest found, and apart, from runs that aren't among those timed here. Atoms count as bonded within 1.22 times the sum of their covalent radii plus 0.1 Å, and hollows of different stacking aren't told apart.", "search": "The learned potential PET-MAD began 18 scans and 40 guesses with the bonds half made, and refined the lowest, which it also tried at 24 other places. Another learned potential climbed from 32 copies of the lowest tops. DFT tried 2 of the lowest paths, and a lower one may exist. Moves between sites and conformers are taken to be faster than the step. One calculator jumped between all these structures, which is the likely cause of any warning on its trajectory's energy.", "known_errors": ["Against 15 barriers of small molecules on Ru, Rh, Ir and NiAl, derived from measurements (three are those of functionals that match molecular beams, one of them RPBE), the mean absolute error was 0.41 eV (46% of the mean size) in rev-vdW-DF2, 0.50 (55%) in r²SCAN+rVV10, 0.35 (39%) in optB88-vdW and 0.16 (18%) in RPBE. On average rev-vdW-DF2 put the 7 from the gas 0.56 eV (77%) too low, the 5 splittings on the surface 0.29 eV (31%) too low and the 3 recombinations 0.28 eV (22%) too high. In rev-vdW-DF2, 29 differences between them of over 0.2 eV (0.87 on average) were 58% off, and 86% had the right sign. So rev-vdW-DF2 missed our pass mark (0.2 eV and 25%, with differences under 50% off and 85% right in sign). RPBE met it. Trends between faces are barely tested. No measured case had a halogen, a precursor or a large ligand, or was on Mo or a silicide.", "In all 26 whole reactions that were checked against tabulated enthalpies (of metal halides, carbonyls and RuO₄), all four methods put the way from the gaseous precursor to the film too far uphill, by a mean 1.6 to 1.9 eV a molecule (47% to 57% of the mean size). Their spread doesn't show this error, and how it's shared among the steps is unknown.", "A random 162 steps were searched again on PET-MAD alone, about three times as hard and from another seed. In rev-vdW-DF2 its top was over 0.1 eV lower (about 14% of a typical barrier) in 24, and that much higher in 11. Only 10 of the lower ones were converged saddles that lead to the products, and those were at most 0.5 eV lower.", "As a test of the program alone, VASP made r²SCAN+rVV10 single points on the same structures for 1099 steps of smaller fragments without spin. Its barriers differed from our DFT code's by a mean 0.004 eV (0.6% of their mean size), and by at most 0.03."], "outcome": "The top is a saddle that was converged on DFT's forces, with a negative curvature along its mode. DFT relaxations from its two sides gave the structures before and after it. Those could stop at 0.05 eV/Å, so either may be a shelf and no true minimum.", "top_above_the_reactants_eV": {"rev-vdW-DF2": 0.77, "r²SCAN+rVV10": 0.76, "optB88-vdW": 0.85, "RPBE": 0.92, "range": "0.16 eV, 19% of their mean size (0.09 eV without RPBE)"}, "reaction_energy_eV": {"rev-vdW-DF2": 0.21, "r²SCAN+rVV10": 0.1, "optB88-vdW": 0.2, "RPBE": 0.22, "range": "0.12 eV, 66% of their mean size (0.11 eV without RPBE)", "signs": "agree"}, "rates": {"about": "By transition-state theory, at kT/h over the highest in free energy of the top and the two sides, with no tunnelling, diffusion or count of equivalent paths. Where two fragments meet, a constant is per site, and is to be multiplied by both coverages. The adsorbate's atoms vibrate harmonically on a rigid slab, with imaginary modes and those under 50 cm⁻¹ raised to that, which understates the entropy of what is loosely bound.", "°C": [200, 300, 400], "forward": {"rev-vdW-DF2_zero_point_change_to_the_top_eV": -0.15, "rev-vdW-DF2_prefactor_over_the_top_at_300_°C_per_s": "2.7e+12", "log10_rate_constant_per_s": {"rev-vdW-DF2": [5.8, 7.0, 7.9], "r²SCAN+rVV10": [5.8, 7.0, 7.9], "optB88-vdW": [4.9, 6.2, 7.2], "RPBE": [4.2, 5.7, 6.7], "range": [1.6, 1.3, 1.2], "range_without_RPBE": [0.9, 0.8, 0.7]}}, "backward": {"rev-vdW-DF2_zero_point_change_to_the_top_eV": -0.05, "rev-vdW-DF2_prefactor_over_the_top_at_300_°C_per_s": "4.9e+12", "log10_rate_constant_per_s": {"rev-vdW-DF2": [7.2, 8.2, 8.9], "r²SCAN+rVV10": [6.1, 7.3, 8.1], "optB88-vdW": [6.2, 7.4, 8.2], "RPBE": [5.8, 7.0, 7.9], "range": [1.4, 1.2, 1.0], "range_without_RPBE": [1.1, 0.9, 0.8]}}}, "in_rev-vdW-DF2": {"apart": {"Ni(CH2CHCH2)*": "Ni to 3 Ni and 3 Si; C to 1 Si", "Ni(CH2CHCH)*": "Ni to 4 Ni and 3 Si; C to 1 Si (×2)", "H*": "H to 1 Si"}, "along_the_path": {"before": {"eV_against_the_top_on_the_structures_mesh": -0.74, "parting_C7–H8_Å": 1.1, "bonded": "Ni to 4 Ni and 3 Si; C to 1 Si"}, "top": {"eV_against_the_top_on_the_structures_mesh": 0.0, "parting_C7–H8_Å": 1.79, "bonded": "Ni to 4 Ni and 3 Si; C to 1 Si; C to 1 Ni; H to 1 Ni"}, "after": {"eV_against_the_top_on_the_structures_mesh": -0.29, "parting_C7–H8_Å": 2.56, "bonded": "Ni to 4 Ni and 3 Si; C to 1 Si; C to 1 Ni; H to 2 Ni"}}, "at_the_top": {"bonds_to_the_slab_Å": {"Ni1–Si(s)": [2.22, 2.24, 2.34], "Ni1–Ni(s)": [2.45, 2.61, 2.63, 2.7], "C2–Si(s)": [1.92], "C7–Ni(s)": [1.93], "H8–Ni(s)": [1.5]}, "own_bonds_Å": {"C2–H3": 1.1, "C2–H4": 1.11, "Ni1–C5": 2.23, "C2–C5": 1.51, "C5–H6": 1.1, "Ni1–C7": 2.01, "C5–C7": 1.4, "C7–H9": 1.09}, "bader_charge_e": -1.06, "bader_charges_e": {"Ni1": -0.15, "C2": -0.62, "H3": 0.01, "H4": 0.03, "C5": -0.09, "H6": 0.04, "C7": -0.27, "H8": -0.06, "H9": 0.05}, "work_function_eV": {"clean": 5.01, "with_it": 4.54}, "d_band_centre_of_the_bonded_atoms_when_clean_eV": -2.02, "largest_move_of_a_slab_atom_Å": 0.62, "wavenumbers_cm-1": "787i 145 172 176 221 229 291 377 431 523 543 621 721 770 897 917 1053 1068 1152 1227 1362 1396 1828 2900 2958 3003 3039", "structure_Å": "Ni1 0.00 0.00 0.49; C2 0.55 -2.70 1.80; H3 1.64 -2.82 1.79; H4 0.14 -3.47 2.49; C5 0.13 -1.33 2.27; H6 0.67 -0.90 3.12; C7 -1.13 -0.80 1.94; H8 -2.22 -2.17 1.57; H9 -1.59 -0.07 2.61; Si(s) -1.08 0.07 -1.59; Ni(s) 1.19 1.12 -1.54; Ni(s) 0.63 -1.45 -1.61; Si(s) 2.12 -0.44 -0.01; Si(s) -0.18 2.19 0.05; Ni(s) -2.34 1.20 -0.13; Ni(s) -2.04 -1.34 0.33; Si(s) -0.18 -2.92 0.04"}}, "run_times": ["a search for a fragment's poses with the learned potential PET-MAD (89 atoms): 972 s on 16 vCPUs (Intel Xeon).", "a search for a step's saddles with the learned potential PET-MAD (89 atoms): 1,269 s on 16 vCPUs (AMD EPYC).", "rev-vdW-DF2 search for a saddle and its ends in our DFT code, with the learned potential PET-MAD choosing the steps (89 atoms): 582 s on 16 vCPUs (Intel Xeon).", "rev-vdW-DF2 relaxation of a slab in our DFT code (80 atoms): 40 s on 16 vCPUs (Intel Xeon).", "rev-vdW-DF2 single point on a slab in our DFT code, with a search for lower electronic states, 3 runs (80 to 89 atoms): 25 to 288 s each on 16 vCPUs (AMD EPYC, Intel Xeon).", "r²SCAN+rVV10 single point on a slab in our DFT code, with a search for lower electronic states, 2 runs (80 to 89 atoms): 157 to 243 s each on 16 vCPUs (Intel Xeon).", "optB88-vdW single point on a slab in our DFT code, with a search for lower electronic states, 2 runs (80 to 89 atoms): 48 to 105 s each on 16 vCPUs (Intel Xeon).", "RPBE single point on a slab in our DFT code, with a search for lower electronic states, 2 runs (80 to 89 atoms): 28 to 48 s each on 16 vCPUs (AMD EPYC, Intel Xeon).", "searches for saddles and their ends with a learned potential, and not DFT (89 atoms): 24 s on one shared H100.", "rev-vdW-DF2 force constants of an adsorbate by finite differences in our DFT code, 2 runs (89 atoms): 294 to 428 s each on 16 vCPUs (AMD EPYC)."]}